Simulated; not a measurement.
{"guest": "Zr", "face": "NiSi(010)", "about": "Zr in place of Si, from the face inwards. That bears on whether it gathers at the face of a growing film of NiSi, or is buried in it. The face was cut from the crystal with a = 5.16, b = 3.36, c = 5.60 Å, with Ni and Si outermost.", "method": "Plane-wave PAW DFT in VASP 6.6.1, with its usual datasets at 450 eV. rev-vdW-DF2 made the structures, from the proposals of the learned potential PET-MAD. RPBE, BEEF-vdW and r²SCAN+rVV10 are single points on those, with all lengths scaled to each one's own lattice. The face is an ideal one, in a small cell with no other defect, and energies are electronic unless they say otherwise. The slab is Ni28Si28, 10.0 Å thick with its lowest 16 atoms held, in a cell of 0.58 nm² by 23.6 Å. Its k-mesh is 3×3 for structures and 5×5 for energies, which are extrapolated from a Gaussian smearing of 0.2 eV, and have a dipole correction. The slab's runs have no spin, and each state was tested for a magnet from one start in rev-vdW-DF2. Against rev-vdW-DF2's, lengths are +1.0% in RPBE, +0.5% in BEEF-vdW, -0.8% in r²SCAN+rVV10. The guest is counted from solid Zr, and the atom that it replaces from solid Si, which needn't be in equilibrium with this compound.", "search": "One Si atom was replaced in each of 4 of its planes. At each site, PET-MAD relaxed 32 starts up to 1.5 Å off the site, and DFT the lowest one or two that stayed within 2.4 Å of it and left the other atoms on theirs. Any structure in which whole planes of the film had slid was set aside, even if lower, since these values are for the unfaulted film. The guest may be lower between the atoms, on top of the face, or where a neighbour has filled the site, none of which is sought here, and nor is any barrier.", "known_errors": ["Our check against measurements, mostly quoted ones, had only lone atoms in pure metals, with no halogen and only two on a lattice site. It added the interstitials' zero-point energies. For the deepest H's energy against the enthalpy of solution in the bulk, in 14 cases (H), rev-vdW-DF2 was off by a mean 0.11 eV (24% of their mean size), and by 21% in the changes between them, which met our mark. The first figure is 42% in RPBE, 52% in BEEF-vdW and 23% in r²SCAN+rVV10. For the face's state against the deepest, beside the enthalpy of segregation, in 15 cases (C, S, Si and H), rev-vdW-DF2 was off by a mean 0.29 eV (23% of their mean size), and by 56% in the changes between them, which missed our mark. The first figure is 25% in RPBE, 25% in BEEF-vdW and 30% in r²SCAN+rVV10. Those on a lattice site were off by 0.70 eV (50%) and 0.75 eV (79%), against measurements that we had marked beforehand as weak.", "In random samples, the differences between a case's states and tops moved by a mean 0.01 eV (1% of their mean size) and at most 0.10 eV, in 174 cases, with two more k-points each way in rev-vdW-DF2. Lone atoms' formation energies then moved by a mean 0.01 eV (1% of their mean size) and at most 0.14 eV, in 171 cases. The Bader charges' grid wasn't tested.", "Our DFT code, a second code with its own datasets, differed on the energies between states and tops by a mean 0.02 eV (1% of their mean size) and at most 0.14 eV, in 122 cases, and in r²SCAN+rVV10 by a mean 0.02 eV (1% of their mean size) and at most 0.15 eV, in 122 cases. It didn't repeat the formation energies.", "On lattice sites, a larger slab moved those differences in rev-vdW-DF2 by a mean 0.11 eV (13% of their mean size) and at most 0.53 eV, in 18 cases, and the formation energies by a mean 0.09 eV (5% of their mean size) and at most 0.59 eV, in 20 cases.", "Between the atoms, a larger slab moved those differences in rev-vdW-DF2 by a mean 0.08 eV (4% of their mean size) and at most 0.37 eV, in 9 cases, and the formation energies by a mean 0.05 eV (4% of their mean size) and at most 0.20 eV, in 9 cases.", "With three times the starts, on the same potential, 1 of 119 states and 1 of 15 tops were new or over 0.05 eV lower."], "sites": [{"site_under_the_outermost_atoms_Å": 0.0, "the_guest_lies": "in the site", "formation_energy_eV": {"rev-vdW-DF2": -0.32, "RPBE": -0.32, "BEEF-vdW": -0.36, "r²SCAN+rVV10": -0.49, "range": "0.17 eV, 46% of their mean size", "signs": "agree"}, "energy_over_that_at_5.0_Å_eV": {"rev-vdW-DF2": -1.24, "RPBE": -1.23, "BEEF-vdW": -1.26, "r²SCAN+rVV10": -1.48, "range": "0.25 eV, 19% of their mean size", "signs": "agree"}, "in_rev-vdW-DF2": {"move_off_the_site_Å": 0.59, "height_over_the_clean_face's_outermost_atoms_Å": 0.36, "nearest_neighbours_Å": {"Ni": [2.5, 2.67, 2.7, 2.72], "Si": [2.9, 2.9, 3.01]}, "bader_charge_e": 1.35, "largest_move_of_a_film_atom_Å": 0.19, "it_and_its_neighbours_Å": "Zr 0.00 0.00 0.36; Ni 1.25 0.03 -1.81; Ni -1.04 -1.38 -1.68; Ni -2.65 -0.07 -0.12; Ni -1.39 2.30 -0.05; Si 2.78 0.75 0.09; Si 0.18 2.13 -1.59; Si -0.77 -2.90 0.13"}}, {"site_under_the_outermost_atoms_Å": 1.6, "outcome": "No minimum was found with the guest on that site. DFT's starts ended 4 with one of the film's atoms moved by over 1.5 Å."}, {"site_under_the_outermost_atoms_Å": 3.3, "the_guest_lies": "in the site", "formation_energy_eV": {"rev-vdW-DF2": 0.48, "RPBE": 0.39, "BEEF-vdW": 0.34, "r²SCAN+rVV10": 0.47, "range": "0.14 eV, 33% of their mean size", "signs": "agree"}, "energy_over_that_at_5.0_Å_eV": {"rev-vdW-DF2": -0.45, "RPBE": -0.52, "BEEF-vdW": -0.55, "r²SCAN+rVV10": -0.51, "range": "0.10 eV, 20% of their mean size", "signs": "agree"}, "in_rev-vdW-DF2": {"move_off_the_site_Å": 0.47, "height_over_the_clean_face's_outermost_atoms_Å": -3.05, "nearest_neighbours_Å": {"Ni": [2.51, 2.54, 2.65, 2.65, 2.66, 2.72, 2.99], "Si": [2.76, 2.87, 2.92, 2.93, 3.0, 3.03]}, "bader_charge_e": 1.47, "largest_move_of_a_film_atom_Å": 0.78, "it_and_its_neighbours_Å": "Zr 0.00 0.00 -3.05; Ni 1.35 0.11 -5.16; Ni -1.18 -1.52 -1.40; Ni -2.64 -0.08 -3.29; Ni 1.73 0.23 -1.06; Ni -1.06 -1.40 -5.05; Ni -1.31 2.38 -3.23; Si 0.27 2.25 -1.48; Si 1.21 -2.01 -1.40; Si 0.22 2.21 -4.95; Si 2.79 0.86 -3.29; Ni 2.63 -1.40 -3.26; Si -0.81 -2.88 -3.24; Si -0.33 0.21 -0.05"}}, {"site_under_the_outermost_atoms_Å": 5.0, "the_guest_lies": "in the site", "formation_energy_eV": {"rev-vdW-DF2": 0.93, "RPBE": 0.91, "BEEF-vdW": 0.9, "r²SCAN+rVV10": 0.98, "range": "0.08 eV, 9% of their mean size", "signs": "agree"}, "in_rev-vdW-DF2": {"move_off_the_site_Å": 0.34, "height_over_the_clean_face's_outermost_atoms_Å": -4.81, "nearest_neighbours_Å": {"Ni": [2.44, 2.47, 2.54, 2.58, 2.59, 2.65], "Si": [2.82, 2.88, 2.98]}, "bader_charge_e": 1.47, "largest_move_of_a_film_atom_Å": 0.49, "it_and_its_neighbours_Å": "Zr 0.00 0.00 -4.81; Ni 0.08 -1.45 -6.77; Ni 0.02 -1.55 -2.89; Ni 1.42 1.16 -3.05; Ni 1.37 1.09 -6.70; Ni -0.12 2.58 -4.91; Ni -2.44 1.04 -4.90; Si -2.20 -0.51 -3.12; Si -2.17 -0.51 -6.64; Si -0.58 -2.92 -4.89"}}], "doubts": ["Some of these results are doubtful; see the notes after them."], "notes_on_the_results": {"doubts": ["The state at 3.3 Å isn't the lowest that was found. A structure with one of the film's atoms moved by over 1.5 Å lies 0.33 eV lower, in rev-vdW-DF2 on the structures' mesh, and such structures weren't sought for themselves."]}, "run_times": ["rev-vdW-DF2 single points on a crystal at several volumes in VASP, 3 runs (2 to 8 atoms): 289 to 1,259 s each on 16 vCPUs (AMD EPYC, Intel Xeon).", "RPBE single points on a crystal at several volumes in VASP, 3 runs (2 to 8 atoms): 23 to 200 s each on 16 vCPUs (AMD EPYC, Intel Xeon).", "BEEF-vdW single points on a crystal at several volumes in VASP, 3 runs (2 to 8 atoms): 356 to 592 s each on 16 vCPUs (AMD EPYC, Intel Xeon).", "r²SCAN+rVV10 single points on a crystal at several volumes in VASP, 3 runs (2 to 8 atoms): 272 to 719 s each on 16 vCPUs (AMD EPYC).", "a search with the learned potential PET-MAD, 5 runs (56 atoms): 50 to 102 s each on 16 vCPUs (AMD EPYC).", "rev-vdW-DF2 relaxation of a slab in VASP, with the learned potential PET-MAD choosing the steps, 11 runs (56 atoms): 355 to 1,946 s each on 16 vCPUs (AMD EPYC, Intel Xeon).", "rev-vdW-DF2 single point on a slab in VASP, with Bader's charges by critic2, 4 runs (56 atoms): 396 to 690 s each on 16 vCPUs (AMD EPYC).", "RPBE, BEEF-vdW and r²SCAN+rVV10 single points on a slab in VASP, 4 runs (56 atoms): 1,528 to 2,342 s each on 16 vCPUs (AMD EPYC).", "rev-vdW-DF2 test for spin in VASP, 4 runs (56 atoms): 709 to 5,023 s each on 16 vCPUs (AMD EPYC)."]}